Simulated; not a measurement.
{"formula": "CaLaZn2", "space_group": "Fm-3m", "property": "orbital make-up of the electronic states", "method": {"name": "r²SCAN, with Löwdin's projections of the states", "program": "our DFT code", "known_error": "In our tests on 61 crystals, our DFT code and VASP agreed within 0.05 eV on a centre and 1 point on a share nine times in ten, but another choice of orbitals often changes a share by 10 to 60% of itself, and typically moves a centre by 0.1 eV, or by 0.3 for an early metal's d and 0.7 for a metal's p."}, "notes": ["Our DFT code projects the states on free atoms' orbitals, made orthogonal by Löwdin's method, and our own script averages over energy, so counts and shares are approximate.", "A shell's centre is the mean energy of the middle 80% of its filled states, over all its element's atoms, and its marks are the means around their 10% and 90% points. Its count includes its share of the bonds, so a formally empty shell has one too.", "In our tests against measurement (in arXiv:1505.05245 and arXiv:2007.11150), r²SCAN put the d states of Zn and Cd 1.6 to 3.2 eV too high.", "Energies are from the Fermi level, and states are counted down to −12 eV, or −17 for La 5d and Zn 3d. A shell may have gaps between its marks, so its centre is a mean and needn't be a level. Weight in a distant band can pull a mark far out, and the centre too.", "Densities of states are of both spins, and are converged to about 5%, except beside narrow peaks and in dips. Those at the Fermi level are averaged over about 0.1 eV, so beside a steep edge they take in its tail.", "The empty d shell of Ca is projected on for the shares, and not for the counts.", "The d shells of Ca and La are wide enough to take in part of the neighbours' states, so their weight in the filled states and at the Fermi level can be too high.", "The f shell of La is empty in the free atom, so its count is mixed in from other states, and its weight in the filled states and at the Fermi level depends much on the projection."], "caution": "Some of these results are doubtful; see the notes after them.", "structure": {"cell": {"a": 7.41}, "sites": [["Ca", "4a", 0, 0, 0], ["La", "4b", 0.5, 0.5, 0.5], ["Zn", "8c", 0.25, 0.25, 0.25]], "relaxed_in": "r²SCAN", "starting_structure": "a calculated one from the Materials Project"}, "values": {"filled_shells": {"La 5d": {"electrons_per_atom": 3.2, "centre_eV": -1.59, "lower_mark_eV": -4.2, "upper_mark_eV": -0.3}, "La 4f": {"electrons_per_atom": 0.2, "centre_eV": -0.77, "lower_mark_eV": -3.8, "upper_mark_eV": -0.1}, "Zn 3d": {"electrons_per_atom": 10.0, "centre_eV": -7.18, "lower_mark_eV": -7.3, "upper_mark_eV": -7.1}}, "states_at_the_fermi_level_per_eV_per_atom": 0.75, "mean_states_per_eV_per_atom_in_ranges_from_the_fermi_level": {"−1.5 to 0 eV": 0.7, "−0.3 to 0 eV": 0.65, "0 to 0.3 eV": 0.62, "0 to 1.5 eV": 0.62}, "shares_at_the_fermi_level_percent": {"La 5d": 38, "Ca 3d": 16, "La 4f": 6, "Zn 3d": 1, "the rest": 40}, "states_at_the_fermi_level_per_eV_per_atom_of_its_element": {"Ca 3d": 0.47, "La 5d": 1.13, "La 4f": 0.19, "Zn 3d": 0.009}}, "ground_state": {"method": "r²SCAN", "program": "our DFT code", "energy_above_hull_meV_per_atom": 0, "magnetic_order": "none"}, "notes_on_the_results": {"notes": ["Within 1.5 eV of the Fermi level the density of states, per eV and atom and averaged over about 0.1 eV, is highest (0.95) at −0.60 eV. It stays above half of that from −1.43 to +1.28 eV. Within 1.5 eV of the Fermi level it is lowest (0.41) at the lower end of that range.", "The rest of the states lies in shells that aren't named, such as most elements' outer s, or in no orbital, as between the atoms. At the Fermi level it is so large that the named shells are a poor description. Most metals' empty p shells aren't projected on, so their neighbours' counts and shares take in part of that weight."]}, "run_times": {"this_property": ["Our DFT code, r²SCAN single point with density of states, 2 runs (4 atoms, 8×8×8 k-mesh, 15×15×15 k-mesh for the density of states): 11 to 12 s each on 4 vCPUs (AMD EPYC).", "Of these, the runs added for the analysis of the shells (methods run: r²SCAN) used 48 vCPU-seconds.", "Of these, the runs added for the analysis of the Fermi level (methods run: r²SCAN) used 44 vCPU-seconds.", "A calculation may also rest on runs that weren't added for it."]}}